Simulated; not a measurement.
{"formula": "BiInS3", "space_group": "Pnma", "property": "lattice thermal conductivity", "of": {"temperature_K": 600}, "method": {"name": "the phonons' Boltzmann equation with three-phonon, four-phonon and isotope scattering, and wave-like tunnelling between branches, on forces from r²SCAN+rVV10", "program": "The DFT code, phono3py 4.13 and FourPhonon 1.3, with our own scripts for the force constants", "known_error": "In our tests near 300 K, some in PBEsol, crystals that were too anharmonic for this method or had imaginary modes came out at 0.3 to 4 times the measured value."}, "notes": ["The crystal is taken as perfectly ordered, and any mixing of its elements on one kind of site, as in a solid solution, would usually lower the conductivity, and greatly if their masses differ widely.", "Wavevectors q are in the reciprocal axes of the conventional cell.", "The vibrations are calculated without spin–orbit coupling, which can shift them with such heavy atoms.", "The remaining notes are on the crystal's structure and ground state.", "Without spin–orbit coupling, the gap in r²SCAN+rVV10 of a compound of Pb, Bi or Po can be far wider than the real one, as it is in PbTe and Bi₂Te₃.", "With spin–orbit coupling a gap in r²SCAN+rVV10 is usually too narrow, so it needn't be nearer the real one than the gap without."], "caution": "Some of these results are doubtful; see the notes after them.", "values": {"conductivity_W_per_m_K": null}, "structure": {"cell": {"a": 9.333, "b": 3.903, "c": 13.11}, "sites": [["Bi", "4c", 0.0166, 0.25, 0.155], ["In", "4c", 0.1571, 0.25, 0.5428], ["S", "4c", 0.1605, 0.25, 0.9776], ["S", "4c", 0.3053, 0.25, 0.7095], ["S", "4c", 0.4965, 0.25, 0.1153]], "relaxed_in": "r²SCAN+rVV10", "starting_structure": "a calculated one from the Alexandria database"}, "ground_state": {"method": "r²SCAN+rVV10", "program": "dft", "energy_above_hull_meV_per_atom": 0, "magnetic_order": "none"}, "notes_on_the_results": {"notes": ["The conductivity isn't settled, since at 600 K the calculated widths of its phonons are on average 8.1% of their frequencies, and we trust this perturbation theory only up to 8%. The fitted force constants give no imaginary phonon.", "The solution itself came to 0.88 W/(m K), as a mean over directions. That and the figures below may be far off, and count as no values. In our tests, crystals that were too anharmonic mostly came out at 0.4 to 0.9 times their measured conductivities, but CuI at 4 times. The force constants were fitted to the forces in 70 randomly displaced supercells, with Born charges found by perturbation theory with r²SCAN.", "By direction, the solution came to 0.72 W/(m K) along a, 1.30 along b and 0.62 along c.", "The heat capacity is 1.70 MJ/(m³ K). In displacements as large as classical thermal motion's, the cubic forces are 25% of the harmonic ones. The strongest bonds set that figure, which says little of a loosely held atom. Over all the modes, most of which carry little heat, the phonons' widths are on average 8.1% of their frequencies. Four-phonon collisions make 14% of the scattering of those that carry the heat.", "Half of the heat is carried by phonons below 30 cm⁻¹, and nine tenths below 109, in a spectrum that reaches 325. Half is carried by free paths of over 9.7 nm, in modes that hold 0.93% of the heat capacity. Half is carried by phonons that are faster than 1.5 km/s, and half by those that live longer than 6.3 ps. These medians follow whichever modes still carry the heat, so more scattering can raise them. Those figures are of the mean over directions. In the worst one, half of the heat is carried by modes that hold 0.10% of the heat capacity, and the carriers' velocities have a median component that way of 1.3 km/s, and their lifetimes a median of 13 ps. In the best, those are 1.2%, 1.3 km/s and 4.1 ps.", "By frequency, in steps of 25 cm⁻¹ from zero, the shares of the heat are 38, 31, 12, 7, 3, 1, 1, 1 and 2%, with 3% above 225. By branch, counted from the lowest at each wavevector, the first 6 carry 23, 20, 12, 7, 6 and 2%, and the other 54 together 30%.", "These are the 8 modes with the largest shares of the heat on this mesh of 325 wavevectors, each with its number of equivalent wavevectors, its frequency, speed and lifetime, and their joint share: branch 2 at q = (0, 0, 1/5), ×2, 8 cm⁻¹, 1.6 km/s, 120 ps, 3.8%; branch 1 at q = (0, 1/13, 0), ×2, 13 cm⁻¹, 1.9 km/s, 59 ps, 3.7%; branch 3 at q = (1/5, 0, 0), ×2, 22 cm⁻¹, 2.8 km/s, 23 ps, 3.5%; branch 1 at q = (1/5, 1/13, 1/5), ×8, 19 cm⁻¹, 1.7 km/s, 14 ps, 2.2%; branch 2 at q = (1/5, 1/13, 0), ×4, 18 cm⁻¹, 1.8 km/s, 22 ps, 2.1%; branch 1 at q = (1/5, 0, 0), ×2, 11 cm⁻¹, 1.5 km/s, 47 ps, 2.1%; branch 1 at q = (0, 0, 1/5), ×2, 8 cm⁻¹, 1.5 km/s, 71 ps, 1.9%; branch 3 at q = (0, 1/13, 0), ×2, 26 cm⁻¹, 3.6 km/s, 8.1 ps, 1.9%. The modes nearest Γ also stand for the longer waves that the mesh misses, so their shares, and those of the lowest frequencies, depend on the mesh.", "It would be 12% higher without four-phonon scattering, the same with one isotope of each element, and the same by relaxation times, which treat every collision as resisting the flow. Tunnelling between modes gives 32% of it, or 0.28 W/(m K), which is left out of the shares of the heat above. Our own correction for the longest sound waves, which phono3py's mesh samples poorly, gives 10% of the conductivity. In grains of 100 nm, whose walls scatter every phonon, it is 0.77 W/(m K), or 88% as much. Of the heat in those grains, tunnelling aside, half is carried below 35 cm⁻¹ and nine tenths below 144, and the lowest three branches carry 46%. With the bulk crystal's tunnelling, the conductivity within such a grain is 0.63 W/(m K) along a, 1.17 along b and 0.51 along c. Tunnelling isn't calculated again for the mean values without four-phonon scattering, with one isotope of each element and in grains, but is held at 0.28 W/(m K).", "By the fitted force constants, the lowest optical mode at Γ is 25 cm⁻¹, moving the atoms mostly along a, with 52% of its kinetic energy on Bi, 26% on In and 22% on S; and the lowest mode of the waves that double the cell, at q = (0, 0, 1/2), is 18 cm⁻¹, moving the atoms mostly along a, with 51% of its kinetic energy on Bi, 27% on In and 22% on S. Under 40 cm⁻¹ the fit can be off by tens of cm⁻¹, and can hide a weak instability.", "At 600 K its phonons are strongly damped. Heat then also shifts their frequencies, which is left out, and can change the value by a third or more.", "A separate calculation of its harmonic spectrum, by frozen waves, found no imaginary mode at its own wavevectors.", "The remaining notes are on the crystal's structure and ground state.", "Learned potentials relaxed some other structures of this formula and put them higher, and DFT didn't calculate them, so one may still be lower."]}, "run_times": {"this_property": ["Drawing of randomly displaced supercells: 2 s on 4 vCPUs (AMD EPYC).", "r²SCAN+rVV10 single point, 74 runs: from 14 s (60 atoms, 2×2×2 k-mesh) to 98 s (100 atoms, 12 k-points) on 16 vCPUs, summing to 36 min.", "r²SCAN DFPT permittivity and Born charges with their ground state (20 atoms, 36 k-points, further k-points of its own for the field's response): 36 s on 16 vCPUs (AMD EPYC).", "phono3py and FourPhonon, phonon Boltzmann transport with three-phonon scattering and randomly sampled four-phonon processes, after a fit of force constants to given forces (20 atoms, 325 three-phonon q-points): 2.8 min on 16 vCPUs (AMD EPYC).", "Together these used 10 vCPU-hours."]}}